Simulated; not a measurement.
{"formula": "Rb4K2SbAs", "space_group": "P-6m2", "property": "orbital make-up of the electronic states", "method": {"name": "r²SCAN+rVV10, with Löwdin's projections of the states", "program": "our DFT code", "known_error": "In our tests on 61 crystals, our DFT code and VASP agreed within 0.05 eV on a centre and 1 point on a share nine times in ten, but another choice of orbitals often changes a share by 10 to 60% of itself, and typically moves a centre by 0.1 eV, or by 0.3 for an early metal's d and 0.7 for a metal's p."}, "notes": ["Our DFT code projects the states on free atoms' orbitals, made orthogonal by Löwdin's method, and our own script averages over energy, so counts and shares are approximate.", "A shell's centre is the mean energy of the middle 80% of its filled states, over all its element's atoms, and its marks are the means around their 10% and 90% points. Its count includes its share of the bonds, so a formally empty shell has one too.", "Energies are from the valence-band top, and states are counted down to −17 eV. A shell may have gaps between its marks, so its centre is a mean and needn't be a level. Weight in a distant band can pull a mark far out, and the centre too.", "The shares of the highest filled and the lowest empty state are means over any states that are degenerate with them. Those within 0.3 eV can differ, since a flatter band nearby can outweigh that state.", "These states are calculated without spin–orbit coupling, which would split Rb 4p and Sb 5p."], "caution": "Some of these results are doubtful; see the notes after them.", "values": {"filled_shells": {"Rb 4p": {"electrons_per_atom": 6.0, "centre_eV": -12.29, "lower_mark_eV": -12.6, "upper_mark_eV": -12.0}, "K 3p": {"electrons_per_atom": 6.0, "centre_eV": -14.75, "lower_mark_eV": -14.9, "upper_mark_eV": -14.6}, "Sb 5s": {"electrons_per_atom": 1.8, "centre_eV": -7.31, "lower_mark_eV": -7.4, "upper_mark_eV": -7.3}, "Sb 5p": {"electrons_per_atom": 4.8, "centre_eV": -0.43, "lower_mark_eV": -0.9, "upper_mark_eV": -0.1}, "As 4s": {"electrons_per_atom": 1.8, "centre_eV": -8.41, "lower_mark_eV": -8.5, "upper_mark_eV": -8.4}, "As 4p": {"electrons_per_atom": 4.7, "centre_eV": -0.3, "lower_mark_eV": -0.8, "upper_mark_eV": -0.1}}, "shares_within_0.3_eV_of_the_valence_band_top_percent": {"As 4p": 51, "Sb 5p": 38, "the rest": 10}, "shares_within_0.3_eV_of_the_conduction_band_bottom_percent": {"Sb 5s": 8, "As 4s": 8, "As 4p": 7, "Sb 5p": 6, "the rest": 70}, "shares_of_the_highest_filled_state_percent": {"As 4p": 56, "Sb 5p": 39, "the rest": 5}, "shares_of_the_lowest_empty_state_percent": {"Sb 5s": 10, "As 4s": 10, "the rest": 80}}, "structure": {"cell": {"a": 5.988, "c": 10.992}, "sites": [["Rb", "2g", 0, 0, 0.3387], ["Rb", "2h", "1/3", "2/3", 0.1724], ["K", "1e", "2/3", "1/3", 0], ["K", "1f", "2/3", "1/3", 0.5], ["Sb", "1a", 0, 0, 0], ["As", "1d", "1/3", "2/3", 0.5]], "relaxed_in": "r²SCAN+rVV10", "starting_structure": "a calculated one from the Open Quantum Materials Database"}, "ground_state": {"method": "r²SCAN+rVV10", "program": "our DFT code", "energy_above_hull_meV_per_atom": 6, "magnetic_order": "none"}, "notes_on_the_results": {"notes": ["The highest energy at which Rb 4p holds most of the states is −11.91 eV, and the next band begins 3.40 eV above that. The highest energy at which K 3p holds most of the states is −14.56 eV, and the next band begins 1.90 eV above that.", "The rest of the states lies in shells that aren't named, such as most elements' outer s, or in no orbital, as between the atoms. At the conduction-band bottom it is so large that the named shells are a poor description. Most metals' empty p shells aren't projected on, so their neighbours' counts and shares take in part of that weight.", "The remaining notes are on the crystal's structure and ground state.", "In r²SCAN+rVV10, a gap as narrow as this crystal's is often half the real one, or less."]}, "run_times": {"this_property": ["Our DFT code, r²SCAN+rVV10 single point with density of states (8 atoms, 108 k-points, 605-point k-mesh for the density of states): 14 s on 16 vCPUs (AMD EPYC)."]}}